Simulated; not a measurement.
{"formula": "Na2Sc2PaSe6", "space_group": "C2/m", "property": "effective masses", "method": {"name": "r²SCAN+rVV10 without spin–orbit coupling or phonons, as the bare bands' conductivity masses, averaged over each edge's carriers at 300 K", "program": "The DFT code and BoltzTraP2 26.3.1", "known_error": "We have no test on magnets or on bands as narrow as its holes', whose masses depend strongly on the functional, and whose real carriers often hop as small polarons."}, "notes": ["A carrier's mass is the harmonic mean over directions.", "The distance to the next band is the least at one k-point, among the states within 0.1 eV of the edge.", "A density-of-states mass is that of one band with both spins which would hold as many carriers.", "The moments are held in their order, which a real crystal may have lost at 300 K. Another order, even of nearly the same energy, can halve or double a heavy mass.", "Values are capped at 50 mₑ. A heavier mass is only rough, and the interpolation's noise can make it far too light.", "In reality an actinide's 5f bands are much changed by spin–orbit coupling and by correlation, which are left out, so the figures for any edge that is made of them are only a rough guide.", "Coordinates of k are in the reciprocal axes of the conventional cell.", "The remaining notes are on the crystal's structure and ground state.", "Few compounds of Pa have been made, so a missing competing phase is likelier than usual.", "A partly filled 5f shell has several states in r²SCAN, and a calculation can end in one that is up to 0.1 eV per atom above the lowest, with another gap and another ranking of the magnetic orders.", "r²SCAN puts the filled 5f levels of protactinium too high and the empty ones too low, so the real gap may be much wider than r²SCAN's.", "The ground state's two gaps alone don't show whether spin–orbit coupling has inverted the bands.", "With spin–orbit coupling a gap in r²SCAN+rVV10 is usually too narrow, unless the bands are inverted, so it needn't be nearer the real one than the gap without.", "r²SCAN+rVV10 can choose the wrong magnetic order, or give one to a crystal that really has none."], "caution": "Some of these results are doubtful; see the notes after them.", "values": {"electron_mass_mₑ": 1.1, "electron_masses_by_direction_mₑ": {"at 18° from a": 0.85, "along b": 1.2, "at 18° from the normal to the ab plane": 1.4}, "electron_density_of_states_mass_mₑ": 1.4, "effective_density_of_conduction_states_at_300_K_per_cm3": 4.3e+19, "conduction_bottom_at": "zone-boundary point k = (0.5, 0.5, −0.5)", "distance_to_the_next_conduction_band_of_its_spin_eV": 0.12, "distance_to_the_conduction_bottom_of_the_other_spin_eV": 0.09, "hole_mass_mₑ": 46, "hole_masses_by_direction_mₑ": {"at 6° from a": 26, "along b": "over 50", "at 6° from the normal to the ab plane": "over 50"}, "hole_density_of_states_mass_mₑ": 13, "effective_density_of_valence_states_at_300_K_per_cm3": 1.2e+21, "valence_top_at": "Γ", "distance_to_the_next_valence_band_of_its_spin_eV": 1.71, "distance_to_the_valence_top_of_the_other_spin_eV": 1.61}, "structure": {"cell": {"a": 6.873, "b": 11.987, "c": 7.243, "beta": 108.29}, "sites": [["Na", "4g", 0, 0.1639, 0], ["Sc", "4h", 0, 0.3332, 0.5], ["Pa", "2c", 0, 0, 0.5], ["Se", "4i", 0.2734, 0, 0.2752], ["Se", "8j", 0.2457, 0.1733, 0.724]], "relaxed_in": "r²SCAN+rVV10", "starting_structure": "a calculated one from the Alexandria database"}, "ground_state": {"method": "r²SCAN+rVV10", "program": "dft", "energy_above_hull_meV_per_atom": 30, "magnetic_order": "ferromagnetic", "kind_of_order_is_decided_in_this_method": false}, "notes_on_the_results": {"notes": ["Holes, whose edge lies at Γ: 26.4 mₑ at 6° from a, 59 along b and 100 at 6° from the normal to the ab plane, with a harmonic mean of 46.3. Their density-of-states mass, that of one band with both spins which would hold as many carriers as all their valleys do, is 13.0 mₑ. At the edge's own wavevector, the next band of its spin lies 1.71 eV lower. Among the states within 0.1 eV of the edge, that vertical distance is no smaller. The other spin's edge lies about 1.61 eV lower.", "HSE06 puts the valence top at zone-boundary point k = (0, 1, 0), so the holes' masses may differ from these.", "The gap of these bands, 0.35 eV, is well under HSE06's, 1.72, so their edges may be other states than the real ones, or have other shapes.", "The remaining notes are on the crystal's structure and ground state.", "The ground state's moments on protactinium are the spins alone, without the orbital moments that spin–orbit coupling brings. The real moments on protactinium, and their order, may be quite different, or they may vanish.", "The magnetic order is undecided, since the lowest states are too close to rank with confidence."]}, "run_times": {"this_property": ["r²SCAN+rVV10 single point with band energies, 5 runs (11 atoms, 160 k-points, spin-polarised): from 25 s (bands at 64 k-points) to 69 s (bands at 320 k-points) on 16 vCPUs (Intel Xeon), summing to 4.7 min.", "BoltzTraP2, band interpolation and Boltzmann transport (11 atoms, 7 bands, 581 irreducible k-points): 9 s on 4 vCPUs (Intel Xeon).", "Together these used 76 vCPU-minutes."]}}